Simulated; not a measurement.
{"formula": "Ni2InTe", "space_group": "Pbcm", "property": "plasma frequency and Fermi velocity", "method": {"name": "r²SCAN", "program": "The DFT code and BoltzTraP2 26.3.1", "known_error": "In our tests on 28 metals, its plasma frequencies missed the measured ones by 13% in the median and were mostly too high, most of all in the magnets Fe and FeSn, at 1.7 and 2.6 times the measured."}, "notes": ["BoltzTraP2 interpolated the bands from 6048 irreducible k-points. The sums over the Fermi surface are at 300 K, without spin–orbit coupling. The plasma frequency is Drude's, unscreened. All electrons are taken to have one mean free path λ, which isn't calculated. Correlations that make electrons heavier are left out."], "structure": {"cell": {"a": 7.994, "b": 6.809, "c": 5.12}, "sites": [["Ni", "4c", 0.1104, 0.25, 0], ["Ni", "4c", 0.6369, 0.25, 0], ["In", "4d", 0.3824, 0.0944, 0.25], ["Te", "4d", 0.1358, 0.5727, 0.25]], "relaxed_in": "r²SCAN", "starting_structure": "a calculated one from the Alexandria database"}, "values": {"plasma_frequency_eV": 3.95, "rms_fermi_velocity_1e5_m_per_s": 4.08, "resistivity_times_mean_free_path_1e-16_ohm_m2": 14.2, "lowest_plasma_frequency_eV": 3.63, "highest_plasma_frequency_eV": 4.15, "resistivity_times_mean_free_path_along_best_axis_1e-16_ohm_m2": 12.1, "resistivity_times_mean_free_path_along_worst_axis_1e-16_ohm_m2": 16.9}, "ground_state": {"method": "r²SCAN", "program": "dft", "energy_above_hull_meV_per_atom": 56, "magnetic_order": "none"}, "notes_on_the_results": {"notes": ["The plasma frequency is 4.15 eV along b, 4.04 along a and 3.63 along c, with a root mean square of 3.95. On their own k-mesh, these sums have 0.62 states per eV and atom at the Fermi level.", "The resistivity times λ is 12.1 × 10⁻¹⁶ Ω m² along b, 14.5 along a and 16.9 along c, with a harmonic mean of 14.2."]}, "run_times": {"this_property": ["r²SCAN single point with band energies, 21 runs (16 atoms, 180 k-points): from 15 s (bands at 60 k-points) to 92 s (bands at 737 k-points) on 16 vCPUs, summing to 15 min.", "BoltzTraP2, band interpolation and Boltzmann transport, 5 runs (16 atoms): from 2 s (9 bands, 60 irreducible k-points) to 29 s (10 bands, 2,210 irreducible k-points) on 4 vCPUs (Intel Xeon), summing to 45 s.", "BoltzTraP2, band interpolation and Boltzmann transport (16 atoms, 10 bands, 6,048 irreducible k-points): 1.9 min on 32 vCPUs (AMD EPYC).", "Together these used 5.1 vCPU-hours."]}}